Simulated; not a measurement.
{"formula": "TiAl3", "space_group": "I4/mmm", "property": "optical response and colour of a metal", "method": {"name": "r²SCAN", "program": "dft", "known_error": "In our tests on 21 metals, its reflectance near 633 nm missed the measured one by 4 percentage points in the median, but by 19 to 28 in copper, TiN and AuAl₂, and in an earlier test by 38 in VN."}, "notes": ["The spectrum is that of independent particles, without local fields or spin–orbit coupling. The free electrons' damping isn't calculated, but taken as 0.1 eV. The transitions between bands are smeared by 0.1 eV, and their lifetimes, which would smooth peaks and dips, are left out.", "A reflectance is a flat surface's at normal incidence, and the colour is that of its mirror reflection in daylight. They and ε are means over polarisations. The film is free-standing and has that mean ε, and the sunlight is AM1.5G. The sphere is far smaller than the wavelength, and a value for a range is a mean over photon energy.", "The lowest plasmon is taken as the first energy at which ε₁ rises through zero with an ε₂ under 2, or under 5 if that zero is sharp. The strongest peak of energy loss can lie far higher. Over 8 eV ε₁ often grazes zero, so the plasmon can be many eV wide, and another zero could have counted. Its energy hasn't been tested against measurement."], "structure": {"cell": {"a": 3.853, "c": 33.607}, "sites": [["Ti", "4e", 0, 0, 0.0583], ["Ti", "4e", 0, 0, 0.3136], ["Al", "4c", 0, 0.5, 0], ["Al", "4d", 0, 0.5, 0.25], ["Al", "4e", 0, 0, 0.1873], ["Al", "4e", 0, 0, 0.4377], ["Al", "8g", 0, 0.5, 0.1236]], "relaxed_in": "r²SCAN", "starting_structure": "a calculated one from the Materials Cloud three-dimensional crystals database, as copied in the data set Massive Atomic Diversity"}, "values": {"unscreened_plasma_energy_of_free_electrons_eV": 3.35, "least_unscreened_plasma_energy_over_polarisations_eV": 2.3, "polarisation_of_plasmon_and_onset": "across c", "lowest_plasmon_eV": 16.66, "interband_onset_eV": null, "reflectance_percent": {"450 nm": 54, "550 nm": 54, "633 nm": 54, "650 nm": 55}, "permittivity_at_633_nm": {"ε1": 8.8, "ε2": 26}, "interband_ε2": {"0.5 eV": 42, "0.75 eV": 33, "1 eV": 20, "1.25 eV": 24, "1.5 eV": 27, "2 eV": 26, "3 eV": 19, "5 eV": 19}, "colour_CIELAB": {"L*": 79, "a*": -2, "b*": 0, "C*": 2}, "sunlight_absorbed_by_an_opaque_piece_percent": 45, "daylight_through_a_10_nm_film_percent": 16, "width_of_hyperbolic_range_eV": 0.0, "absorption_of_a_small_sphere_in_water_um2_per_um3": {"400 to 700 nm": 10, "700 to 1350 nm": 4.0}, "mean_interband_ε2_from_800_to_2500_nm": 28}, "ground_state": {"method": "r²SCAN", "program": "dft", "energy_above_hull_meV_per_atom": 0, "magnetic_order": "none"}, "notes_on_the_results": {"notes": ["The free electrons' plasma energy is 3.35 eV (3.8 across c and 2.3 along c). The plasmon is given for light polarised across c, where the crystal conducts best. That polarisation's ε₁ first rises through zero at 0.91 eV, but with an ε₂ of 24 that is too damped to count as a plasmon. The lowest zero that is sharp, or has little loss, is the plasmon at 16.66 eV.", "Up to 8 eV, the mean ε₂ of the transitions between bands has local peaks of 29 at 1.7 eV and 22 at 4.8 eV. For light polarised across c, the ε₂ of the transitions between bands is already over 1 at 0.3 eV, the lowest energy that is looked at, so no onset is given. A clear window, in which it stays under 1 just above the plasmon, is looked for only where the plasmon lies under 5 eV.", "At 633 nm, depending on the polarisation, it reflects 52% across c and 59% along c, a contrast of 6 points by the unrounded values.", "The absorption of a small sphere of it in water has no strong, clear peak between 0.5 and 5 eV, but rises to 27 μm² per μm³ by 5 eV. The sphere's plasmon needs ε₁ near −3.5 and a small ε₂.", "From 3.40 eV to 4.70 eV, ε₁ is negative for one polarisation and positive for another, and that is the widest of several such stretches. But to count as hyperbolic it has to be larger in size than ε₂ in both, and no such range is 0.05 eV wide. Within that stretch it comes nearest at 4.24 eV, where ε is −1.4 + 17i across c and 3.3 + 18i along c."]}, "run_times": {"this_property": ["r²SCAN single point with independent-particle optics (16 atoms, 256 k-points, 96 empty bands): 26 min on 4 vCPUs (AMD EPYC)."]}}